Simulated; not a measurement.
{"formula": "SrPdGa6", "space_group": "P4/mmm", "property": "plasma frequency and Fermi velocity", "method": {"name": "r²SCAN", "program": "The DFT code and BoltzTraP2 26.3.1", "known_error": "In our tests on 28 metals, its plasma frequencies missed the measured ones by 13% in the median and were mostly too high, most of all in the magnets Fe and FeSn, at 1.7 and 2.6 times the measured."}, "notes": ["BoltzTraP2 interpolated the bands from 324 irreducible k-points. The sums over the Fermi surface are at 300 K, without spin–orbit coupling. The plasma frequency is Drude's, unscreened. All electrons are taken to have one mean free path λ, which isn't calculated. Correlations that make electrons heavier are left out."], "structure": {"cell": {"a": 4.388, "c": 8.051}, "sites": [["Sr", "1a", 0, 0, 0], ["Pd", "1b", 0, 0, 0.5], ["Ga", "2h", 0.5, 0.5, 0.1541], ["Ga", "4i", 0, 0.5, 0.3317]], "relaxed_in": "r²SCAN", "starting_structure": "a calculated one from the Open Quantum Materials Database"}, "values": {"plasma_frequency_eV": 5.79, "rms_fermi_velocity_1e5_m_per_s": 9.73, "resistivity_times_mean_free_path_1e-16_ohm_m2": 14.7, "lowest_plasma_frequency_eV": 3.75, "highest_plasma_frequency_eV": 6.58, "resistivity_times_mean_free_path_along_best_axis_1e-16_ohm_m2": 11.4, "resistivity_times_mean_free_path_along_worst_axis_1e-16_ohm_m2": 34.3}, "ground_state": {"method": "r²SCAN", "program": "dft", "energy_above_hull_meV_per_atom": 0, "magnetic_order": "none"}, "notes_on_the_results": {"notes": ["The plasma frequency is 6.58 eV in the ab plane and 3.75 along c, with a root mean square of 5.79. On their own k-mesh, these sums have 0.26 states per eV and atom at the Fermi level.", "The resistivity times λ is 11.4 × 10⁻¹⁶ Ω m² in the ab plane and 34.3 along c, with a harmonic mean of 14.7."]}, "run_times": {"this_property": ["r²SCAN single point with band energies, 2 runs (8 atoms, 294 k-points): 14 s (bands at 60 k-points) and 20 s (bands at 140 k-points) on 4 vCPUs (AMD EPYC).", "r²SCAN single point with band energies, 3 runs (8 atoms, 294 k-points): from 10 s (bands at 324 k-points) to 14 s (bands at 320 k-points) on 16 vCPUs (AMD EPYC), summing to 37 s.", "BoltzTraP2, band interpolation and Boltzmann transport, 3 runs (8 atoms, 3 bands): from 8 s (60 irreducible k-points) to 11 s (324 irreducible k-points) on 4 vCPUs (AMD EPYC), summing to 29 s.", "Together these used 14 vCPU-minutes."]}}